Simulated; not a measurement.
{"formula": "V2WSi6", "space_group": "C222", "property": "relaxed structure and formation energy", "method": {"name": "r²SCAN", "program": "dft", "known_error": "On magnetic metals in our tests, it missed measured formation enthalpies by 0.08 eV per atom and volumes by 2% on average. Its competing phases and elements may have used one too. Put on one zero, their energies agreed within 0.13 meV per atom in nine of ten, but about one magnetic run in fifty ended in another state."}, "notes": ["A learned potential took the relaxation's first steps, and DFT finished it. No distortion of lower symmetry was looked for, except any that an order of spins or orbitals brings, so the crystal may be unstable against one.", "The values with spin–orbit coupling rest on a further run, with no atom moved and the spins started along c. All the others leave it out.", "The hull is built from a list of measured and predicted phases of these elements, in the same method. Most of those were relaxed by a learned potential and then loosely by DFT, which in a few left the potential's cell as it was.", "In our tests the cohesive energies of 22 transition metals missed by 0.4 eV per atom on average, and a compound carries its elements' errors in proportion.", "The states at the Fermi level are averaged over about 0.1 eV.", "A label such as Si1 counts that element's sites, in the structure's order.", "The formation energy is relative to bcc V, bcc W and diamond Si.", "Our list of phases has no other structure of this formula, so none was compared."], "caution": "Some of these results are doubtful; see the notes after them.", "structure": {"cell": {"a": 4.579, "b": 7.903, "c": 6.371}, "sites": [["V", "4k", 0.25, 0.25, 0.6677], ["W", "2a", 0, 0, 0], ["Si", "4g", 0, 0.3362, 0], ["Si", "8l", 0.239, 0.4173, 0.3381]], "relaxed_in": "r²SCAN", "before_relaxation": {"source": "a calculated one, made by putting other elements into a structure from the Materials Project or the Crystallography Open Database and relaxing it with the learned potential PET-OMat", "space_group": "C222", "cell": {"a": 4.612, "b": 7.977, "c": 6.414}, "sites": [["V", "4k", 0.25, 0.25, 0.6673], ["W", "2a", 0, 0, 0], ["Si", "4g", 0, 0.3349, 0], ["Si", "8l", 0.24, 0.4165, 0.3379]]}}, "values": {"formation_energy_eV_per_atom": -0.403, "energy_above_hull_meV_per_atom": 11, "cohesive_energy_eV_per_atom": 5.44, "band_gap_eV": 0.0, "states_at_fermi_level_per_eV_per_atom": 0.37, "unenhanced_sommerfeld_coefficient_mJ_per_K2_per_mol_of_atoms": 0.87, "density_g_per_cm3": 6.54, "volume_Å3_per_atom": 12.81, "magnetic_order": "antiferromagnetic", "kind_of_order_is_decided_in_this_method": false, "net_moment_μB_per_formula_unit": 0.0, "formation_energy_with_spin_orbit_eV_per_atom": -0.395, "band_gap_with_spin_orbit_eV": 0.0, "states_at_fermi_level_with_spin_orbit_per_eV_per_atom": 0.37, "dimensions_of_bonding": 3, "is_polar": false, "nearest_neighbours_Å": {"Si–Si": 2.44, "V–Si": 2.48, "W–Si": 2.55}, "neighbours": {"V": "10 Si at 2.48 to 2.69 Å, 2 W at 3.11 Å and 2 V at 3.13 Å", "W": "10 Si (4 at 2.55, 4 at 2.63 and 2 at 2.66 Å) and 4 V at 3.11 Å", "Si1": "5 Si (2 at 2.50, 1 at 2.59 and 2 at 2.66 Å), 2 V at 2.50 Å and 3 W (2 at 2.63 and 1 at 2.66 Å)", "Si2": "5 Si at 2.44 to 2.72 Å, 4 V at 2.48 to 2.69 Å and 1 W at 2.55 Å"}, "lowest_mixture_of_other_formulas": [{"formula": "VSi2", "space_group": "P6_222", "share_of_atoms": 0.667, "formation_energy_eV_per_atom": -0.464, "structure_is_from": "the Materials Project"}, {"formula": "WSi2", "space_group": "I4/mmm", "share_of_atoms": 0.333, "formation_energy_eV_per_atom": -0.312, "structure_is_from": "the Materials Project"}], "energy_above_that_mixture_meV_per_atom": 11}, "notes_on_the_results": {"notes": ["The relaxed crystal is itself among the listed phases, one from Alexandria.", "The magnetic order is undecided, since the lowest states are too close to rank with confidence. Only some starts reach its moments, and DFT often gives such a metal moments that the real one lacks, so this one's may not be real."]}, "run_times": {"relaxation_and_ground_state": ["r²SCAN single point, 6 runs (9 atoms): from 13 s (288 k-points, light settings) to 35 s (288 k-points, spin-polarised, light settings) on 4 vCPUs (AMD EPYC), summing to 2.4 min.", "r²SCAN single point, 8 runs (spin-polarised): from 10 s (9 atoms, 288 k-points, light settings) to 50 s (18 atoms, 384 k-points) on 16 vCPUs (AMD EPYC), summing to 2.5 min.", "r²SCAN relaxation (9 atoms, 320 k-points, 6 steps): 12 s on 16 vCPUs (AMD EPYC).", "r²SCAN single point with band energies (18 atoms, 384 k-points, bands at 192 k-points, spin-polarised): 58 s on 16 vCPUs (AMD EPYC).", "r²SCAN single point with density of states (18 atoms, 108 k-points, 864-point k-mesh for the density of states, spin-polarised): 38 s on 16 vCPUs (AMD EPYC).", "r²SCAN+SOC single point with density of states (18 atoms, 108 k-points, 864-point k-mesh for the density of states): 4.6 min on 16 vCPUs (AMD EPYC).", "Together these used 2.5 vCPU-hours."]}}